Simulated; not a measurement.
{"formula": "LiLa2NbO6", "space_group": "P2_1/c", "property": "electronic permittivity and Born charges", "method": {"name": "HSE06 perturbation theory, with the ions held, on the structure from r²SCAN", "program": "dft", "known_error": "In our tests of HSE06 on 19 crystals without moments, the electronic permittivity was typically 2% from the measured one, and at worst 35% too low."}, "notes": ["The indices and the reflectance, at normal incidence, hold well below the gap and above the vibrations, and the polarisability is by Clausius and Mossotti's relation. A single permittivity is a mean over directions, and the single index and the reflectance follow from the mean electronic permittivity. The principal indices are listed lowest first, and the birefringence is their spread.", "Tensors have x along a and y in the plane of a and b, and a Born tensor is that of the atom at its site's listed position, with a row for each direction of the field. An element's sites are numbered in the structure's order.", "The structure's stability wasn't tested in HSE06.", "The remaining notes are on the crystal's structure and ground state.", "In a wide-gap oxide of Ti, V, Nb, Ta, Mo or W, the gap in r²SCAN is typically 0 to 15% below the measured edge of absorption, by our tests."], "structure": {"cell": {"a": 5.62, "b": 5.776, "c": 9.712, "beta": 125.07}, "sites": [["Li", "2a", 0, 0, 0], ["La", "4e", 0.238, 0.0509, 0.7482], ["Nb", "2d", 0.5, 0, 0.5], ["O", "4e", 0.1677, 0.1901, 0.454], ["O", "4e", 0.2603, 0.7156, 0.4482], ["O", "4e", 0.3531, 0.0311, 0.2596]], "relaxed_in": "r²SCAN", "starting_structure": "a calculated one from the Open Quantum Materials Database"}, "values": {"electronic_permittivity": 4.31, "refractive_index": 2.07, "principal_refractive_indices": [2.054, 2.075, 2.096], "birefringence": 0.042, "reflectance_below_the_gap": 0.122, "electronic_polarisability_Å3_per_formula_unit": 16.1, "electronic_permittivity_tensor": [[4.37, 0, 0.06], [0, 4.31, 0], [0.06, 0, 4.24]], "born_charges_e": [{"site": "Li", "mean": 1.35, "tensor": [[1.33, 0.09, -0.1], [-0.05, 1.37, 0.04], [0.09, 0.05, 1.35]]}, {"site": "La", "mean": 4.17, "tensor": [[4.33, 0.31, 0.27], [0.17, 4.18, 0.05], [-0.18, 0.37, 3.99]]}, {"site": "Nb", "mean": 6.0, "tensor": [[6.12, -0.08, -0.41], [0.7, 5.91, -0.32], [0.68, 0.09, 5.98]]}, {"site": "O1", "mean": -2.58, "tensor": [[-3.19, 0.33, -0.33], [0.3, -2.27, 0.24], [-0.42, 0.11, -2.29]]}, {"site": "O2", "mean": -2.63, "tensor": [[-2.26, -0.39, -0.37], [-0.43, -3.35, -0.61], [-0.42, -0.61, -2.3]]}, {"site": "O3", "mean": -2.63, "tensor": [[-2.62, 0.31, 0.68], [0.28, -2.2, 0.31], [0.64, 0.34, -3.07]]}]}, "ground_state": {"method": "r²SCAN", "program": "dft", "energy_above_hull_meV_per_atom": 5, "magnetic_order": "none"}, "run_times": {"this_property": ["HSE06 single point (20 atoms, 12 k-points): 11 s on 16 vCPUs (AMD EPYC).", "HSE06 DFPT permittivity and Born charges with their ground state (20 atoms, 12 k-points, further k-points of its own for the field's response): 59 s on 16 vCPUs (AMD EPYC).", "Together these used 19 vCPU-minutes."]}}